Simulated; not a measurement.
{"formula": "NbIr3", "space_group": "P6_3/mmc", "property": "plasma frequency and Fermi velocity", "method": {"name": "r²SCAN", "program": "The DFT code and BoltzTraP2 26.3.1", "known_error": "In our tests on 28 metals, its plasma frequencies missed the measured ones by 13% in the median and were mostly too high, most of all in the magnets Fe and FeSn, at 1.7 and 2.6 times the measured."}, "notes": ["BoltzTraP2 interpolated the bands from 152 irreducible k-points. The sums over the Fermi surface are at 300 K, without spin–orbit coupling. The plasma frequency is Drude's, unscreened. All electrons are taken to have one mean free path λ, which isn't calculated. Correlations that make electrons heavier are left out."], "caution": "The crystal's structure or ground state is in some doubt; see the notes after the results.", "values": {"plasma_frequency_eV": 5.17, "rms_fermi_velocity_1e5_m_per_s": 6.67, "resistivity_times_mean_free_path_1e-16_ohm_m2": 12.7, "lowest_plasma_frequency_eV": 4.8, "highest_plasma_frequency_eV": 5.85, "resistivity_times_mean_free_path_along_best_axis_1e-16_ohm_m2": 9.84, "resistivity_times_mean_free_path_along_worst_axis_1e-16_ohm_m2": 14.8}, "structure": {"cell": {"a": 5.545, "c": 4.453}, "sites": [["Nb", "2c", "1/3", "2/3", 0.25], ["Ir", "6h", 0.836, 0.672, 0.25]], "relaxed_in": "r²SCAN", "starting_structure": "a calculated one from the Materials Project"}, "ground_state": {"method": "r²SCAN", "program": "dft", "energy_above_hull_meV_per_atom": 7, "magnetic_order": "none"}, "notes_on_the_results": {"notes": ["The plasma frequency is 4.80 eV in the ab plane and 5.85 along c, with a root mean square of 5.17. On their own k-mesh, these sums have 0.34 states per eV and atom at the Fermi level.", "The resistivity times λ is 14.8 × 10⁻¹⁶ Ω m² in the ab plane and 9.84 along c, with a harmonic mean of 12.7.", "The remaining notes are on the crystal's structure and ground state.", "The crystal lies 7 meV per atom above another structure of this formula, one built by analogy with a form of NbRh₃, in space group P6_3/mmc too but with its atoms arranged differently."]}, "run_times": {"this_property": ["r²SCAN single point with band energies, 2 runs (8 atoms, 441 k-points): 9 s (bands at 72 k-points) and 13 s (bands at 152 k-points) on 4 vCPUs (AMD EPYC).", "r²SCAN single point with band energies (8 atoms, 441 k-points, bands at 320 k-points): 8 s on 16 vCPUs (AMD EPYC).", "BoltzTraP2, band interpolation and Boltzmann transport, 2 runs (8 atoms, 7 bands): 9 s (72 irreducible k-points) and 10 s (152 irreducible k-points) on 4 vCPUs (Intel Xeon).", "Together these used 4.9 vCPU-minutes."]}}